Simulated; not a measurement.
{"series": "recombinative desorption, as the reaction changes (crystal: Ge; face: (001)-2×1; cover of the other sites: H; site: facing atoms of two dimer rows; site's atoms: Ge and Sn)", "what_changes": "the reaction", "about": "These values are gathered from the members' own records, and the series may have further members that aren't given here. A pair of members is compared in the methods that have both. The methods disagree on it if two put it in opposite orders, each by more than any stated margin, and it's otherwise too close to tell if one is within that margin. Signs are counted likewise. A percentage is null where the mean size is within the margin. Agreement between methods doesn't show that they're right.", "quantities": [{"quantity": "the barrier from the lowest earlier minimum on the surface to the saddle, in eV", "methods_and_checks": [{"for": ["Br* + H* → HBr(g), at facing atoms of two dimer rows (Ge–Br and Sn–H)", "Cl* + H* → HCl(g), at facing atoms of two dimer rows (Ge–Cl and Sn–H)", "I* + H* → HI(g), at facing atoms of two dimer rows (Ge–I and Sn–H)"], "about": "Plane-wave PAW DFT on slabs in the DFT code, with no zero-point terms. A learned potential proposed the structures, r²SCAN+rVV10 converged them, and any other method is a single point on those. This sort of step missed our check against measurements. Against 6 measured barriers to the desorption of H₂ from Si, Ge and diamond, and of HCl and HBr from Ge, with zero-point terms added and the lowest of our mechanisms for each, r²SCAN+rVV10 was off by 0.33 eV on average (15% of their mean size), and too high in 4. On the same structures the error was 0.34 eV (15%) in HSE06-D3(BJ), 0.43 eV (19%) in rev-vdW-DF2, 0.49 eV (21%) in RPBE. Of 8 differences over 0.3 eV between those cases, r²SCAN+rVV10 had the right sign in 8, and was off by 0.63 eV (39%) on average. Most of the references rest on desorption peaks with an assumed prefactor, and are uncertain by about 15%. The largest misses, on diamond, are each for one mechanism. RPBE has no dispersion term, so can put a state that dispersion binds, as it does a large adsorbed molecule, far too high. The methods' agreement is therefore also counted without it."}, {"for": ["CH₃* + H* → CH₄(g), at facing atoms of two dimer rows (Ge–CH₃ and Sn–H)", "F* + H* → HF(g), at facing atoms of two dimer rows (Ge–F and Sn–H)", "H* + H* → H₂(g), at facing atoms of two dimer rows (Ge–H and Sn–H)"], "about": "Plane-wave PAW DFT on slabs in the DFT code, with no zero-point terms. A learned potential proposed the structures, r²SCAN+rVV10 converged them, and any other method is a single point on those. This sort of step missed our check against measurements. Against 6 measured barriers to the desorption of H₂ from Si, Ge and diamond, and of HCl and HBr from Ge, with zero-point terms added and the lowest of our mechanisms for each, r²SCAN+rVV10 was off by 0.33 eV on average (15% of their mean size), and too high in 4. On the same structures the error was 0.34 eV (15%) in HSE06-D3(BJ), 0.43 eV (19%) in rev-vdW-DF2, 0.49 eV (21%) in RPBE. Of 8 differences over 0.3 eV between those cases, r²SCAN+rVV10 had the right sign in 8, and was off by 0.63 eV (39%) on average. Most of the references rest on desorption peaks with an assumed prefactor, and are uncertain by about 15%. The largest misses, on diamond, are each for one mechanism. RPBE has no dispersion term, so can put a state that dispersion binds, as it does a large adsorbed molecule, far too high. The methods' agreement is therefore also counted without it. A value “on a cluster” is a hybrid's on the slab, corrected to the named method on a cluster that is cut from it, and so isn't independent of that hybrid's."}], "members": [{"member": "Br* + H* → HBr(g), at facing atoms of two dimer rows (Ge–Br and Sn–H)", "note": "The path rises with no saddle."}, {"member": "CH₃* + H* → CH₄(g), at facing atoms of two dimer rows (Ge–CH₃ and Sn–H)", "r²SCAN+rVV10": 2.01, "HSE06-D3(BJ)": 2.18, "rev-vdW-DF2": 1.76, "RPBE": 1.93, "ωB97M-V on a cluster": 2.69}, {"member": "Cl* + H* → HCl(g), at facing atoms of two dimer rows (Ge–Cl and Sn–H)", "r²SCAN+rVV10": 1.94, "HSE06-D3(BJ)": 1.99, "rev-vdW-DF2": 1.71, "RPBE": 1.76}, {"member": "F* + H* → HF(g), at facing atoms of two dimer rows (Ge–F and Sn–H)", "note": "Its own record lists a doubt.", "r²SCAN+rVV10": 1.84, "HSE06-D3(BJ)": 1.92, "rev-vdW-DF2": 1.47, "RPBE": 1.58, "ωB97M-V on a cluster": 2.12}, {"member": "H* + H* → H₂(g), at facing atoms of two dimer rows (Ge–H and Sn–H)", "r²SCAN+rVV10": 1.68, "HSE06-D3(BJ)": 1.8, "rev-vdW-DF2": 1.33, "RPBE": 1.4, "ωB97M-V on a cluster": 2.29}, {"member": "I* + H* → HI(g), at facing atoms of two dimer rows (Ge–I and Sn–H)", "note": "The path rises with no saddle."}], "agreement": {"margin": 0.03, "all methods but RPBE and ωB97M-V on a cluster": {"on_each_member's_sign": {"agree": 4, "disagree": 0}, "on_each_pair's_order": {"agree": 6, "disagree": 0}}, "all methods": {"on_each_member's_sign": {"agree": 4, "disagree": 0}, "on_each_pair's_order": {"agree": 5, "disagree": 1}}, "HSE06-D3(BJ) against r²SCAN+rVV10": {"on_each_member's_sign": {"agree": 4, "disagree": 0}, "on_each_pair's_order": {"agree": 6, "disagree": 0}, "mean_difference": 0.105, "mean_absolute_difference_as_percent_of_the_mean_size": 5.6, "mean_absolute_difference_in_changes_between_members_as_percent_of_their_mean_size": 36.7}, "rev-vdW-DF2 against r²SCAN+rVV10": {"on_each_member's_sign": {"agree": 4, "disagree": 0}, "on_each_pair's_order": {"agree": 6, "disagree": 0}, "mean_difference": -0.3, "mean_absolute_difference_as_percent_of_the_mean_size": 16.1, "mean_absolute_difference_in_changes_between_members_as_percent_of_their_mean_size": 47.7}, "RPBE against r²SCAN+rVV10": {"on_each_member's_sign": {"agree": 4, "disagree": 0}, "on_each_pair's_order": {"agree": 6, "disagree": 0}, "mean_difference": -0.2, "mean_absolute_difference_as_percent_of_the_mean_size": 10.7, "mean_absolute_difference_in_changes_between_members_as_percent_of_their_mean_size": 62.4}, "ωB97M-V on a cluster against r²SCAN+rVV10": {"on_each_member's_sign": {"agree": 3, "disagree": 0}, "on_each_pair's_order": {"agree": 2, "disagree": 1}, "mean_difference": 0.523, "mean_absolute_difference_as_percent_of_the_mean_size": 28.4, "mean_absolute_difference_in_changes_between_members_as_percent_of_their_mean_size": 121.2}}}, {"quantity": "the largest rise on the whole way from the reactants to the products, any desorption included, in eV", "methods_and_checks": [{"for": ["Br* + H* → HBr(g), at facing atoms of two dimer rows (Ge–Br and Sn–H)", "Cl* + H* → HCl(g), at facing atoms of two dimer rows (Ge–Cl and Sn–H)", "I* + H* → HI(g), at facing atoms of two dimer rows (Ge–I and Sn–H)"], "about": "Plane-wave PAW DFT on slabs in the DFT code, with no zero-point terms. A learned potential proposed the structures, r²SCAN+rVV10 converged them, and any other method is a single point on those. This sort of step missed our check against measurements. Against 6 measured barriers to the desorption of H₂ from Si, Ge and diamond, and of HCl and HBr from Ge, with zero-point terms added and the lowest of our mechanisms for each, r²SCAN+rVV10 was off by 0.33 eV on average (15% of their mean size), and too high in 4. On the same structures the error was 0.34 eV (15%) in HSE06-D3(BJ), 0.43 eV (19%) in rev-vdW-DF2, 0.49 eV (21%) in RPBE. Of 8 differences over 0.3 eV between those cases, r²SCAN+rVV10 had the right sign in 8, and was off by 0.63 eV (39%) on average. Most of the references rest on desorption peaks with an assumed prefactor, and are uncertain by about 15%. The largest misses, on diamond, are each for one mechanism. RPBE has no dispersion term, so can put a state that dispersion binds, as it does a large adsorbed molecule, far too high. The methods' agreement is therefore also counted without it."}, {"for": ["CH₃* + H* → CH₄(g), at facing atoms of two dimer rows (Ge–CH₃ and Sn–H)", "F* + H* → HF(g), at facing atoms of two dimer rows (Ge–F and Sn–H)", "H* + H* → H₂(g), at facing atoms of two dimer rows (Ge–H and Sn–H)"], "about": "Plane-wave PAW DFT on slabs in the DFT code, with no zero-point terms. A learned potential proposed the structures, r²SCAN+rVV10 converged them, and any other method is a single point on those. This sort of step missed our check against measurements. Against 6 measured barriers to the desorption of H₂ from Si, Ge and diamond, and of HCl and HBr from Ge, with zero-point terms added and the lowest of our mechanisms for each, r²SCAN+rVV10 was off by 0.33 eV on average (15% of their mean size), and too high in 4. On the same structures the error was 0.34 eV (15%) in HSE06-D3(BJ), 0.43 eV (19%) in rev-vdW-DF2, 0.49 eV (21%) in RPBE. Of 8 differences over 0.3 eV between those cases, r²SCAN+rVV10 had the right sign in 8, and was off by 0.63 eV (39%) on average. Most of the references rest on desorption peaks with an assumed prefactor, and are uncertain by about 15%. The largest misses, on diamond, are each for one mechanism. RPBE has no dispersion term, so can put a state that dispersion binds, as it does a large adsorbed molecule, far too high. The methods' agreement is therefore also counted without it. A value “on a cluster” is a hybrid's on the slab, corrected to the named method on a cluster that is cut from it, and so isn't independent of that hybrid's."}], "members": [{"member": "Br* + H* → HBr(g), at facing atoms of two dimer rows (Ge–Br and Sn–H)", "note": "No saddle was found. Its own record lists a doubt.", "r²SCAN+rVV10": 2.24, "HSE06-D3(BJ)": 2.34, "rev-vdW-DF2": 2.05, "RPBE": 1.73}, {"member": "CH₃* + H* → CH₄(g), at facing atoms of two dimer rows (Ge–CH₃ and Sn–H)", "r²SCAN+rVV10": 2.01, "HSE06-D3(BJ)": 2.18, "rev-vdW-DF2": 1.76, "RPBE": 1.93, "ωB97M-V on a cluster": 2.69}, {"member": "Cl* + H* → HCl(g), at facing atoms of two dimer rows (Ge–Cl and Sn–H)", "r²SCAN+rVV10": 2.06, "HSE06-D3(BJ)": 2.11, "rev-vdW-DF2": 1.88, "RPBE": 1.76}, {"member": "F* + H* → HF(g), at facing atoms of two dimer rows (Ge–F and Sn–H)", "note": "Its own record lists a doubt.", "r²SCAN+rVV10": 1.84, "HSE06-D3(BJ)": 1.92, "rev-vdW-DF2": 1.54, "RPBE": 1.58, "ωB97M-V on a cluster": 2.12}, {"member": "H* + H* → H₂(g), at facing atoms of two dimer rows (Ge–H and Sn–H)", "r²SCAN+rVV10": 1.68, "HSE06-D3(BJ)": 1.8, "rev-vdW-DF2": 1.33, "RPBE": 1.4, "ωB97M-V on a cluster": 2.29}, {"member": "I* + H* → HI(g), at facing atoms of two dimer rows (Ge–I and Sn–H)", "note": "No saddle was found. Its own record lists a doubt.", "r²SCAN+rVV10": 2.38, "HSE06-D3(BJ)": 2.53, "rev-vdW-DF2": 2.18, "RPBE": 1.87}], "agreement": {"margin": 0.03, "all methods but RPBE and ωB97M-V on a cluster": {"on_each_member's_sign": {"agree": 6, "disagree": 0}, "on_each_pair's_order": {"agree": 14, "disagree": 1}}, "all methods": {"on_each_member's_sign": {"agree": 6, "disagree": 0}, "on_each_pair's_order": {"agree": 10, "disagree": 4, "too_close_to_tell": 1}}, "HSE06-D3(BJ) against r²SCAN+rVV10": {"on_each_member's_sign": {"agree": 6, "disagree": 0}, "on_each_pair's_order": {"agree": 14, "disagree": 1}, "mean_difference": 0.112, "mean_absolute_difference_as_percent_of_the_mean_size": 5.5, "mean_absolute_difference_in_changes_between_members_as_percent_of_their_mean_size": 17.5}, "rev-vdW-DF2 against r²SCAN+rVV10": {"on_each_member's_sign": {"agree": 6, "disagree": 0}, "on_each_pair's_order": {"agree": 15, "disagree": 0}, "mean_difference": -0.245, "mean_absolute_difference_as_percent_of_the_mean_size": 12.0, "mean_absolute_difference_in_changes_between_members_as_percent_of_their_mean_size": 25.9}, "RPBE against r²SCAN+rVV10": {"on_each_member's_sign": {"agree": 6, "disagree": 0}, "on_each_pair's_order": {"agree": 11, "disagree": 3, "too_close_to_tell": 1}, "mean_difference": -0.323, "mean_absolute_difference_as_percent_of_the_mean_size": 15.9, "mean_absolute_difference_in_changes_between_members_as_percent_of_their_mean_size": 61.5}, "ωB97M-V on a cluster against r²SCAN+rVV10": {"on_each_member's_sign": {"agree": 3, "disagree": 0}, "on_each_pair's_order": {"agree": 2, "disagree": 1}, "mean_difference": 0.523, "mean_absolute_difference_as_percent_of_the_mean_size": 28.4, "mean_absolute_difference_in_changes_between_members_as_percent_of_their_mean_size": 121.2}}}, {"quantity": "the reaction energy, in eV", "methods_and_checks": [{"for": ["Br* + H* → HBr(g), at facing atoms of two dimer rows (Ge–Br and Sn–H)", "Cl* + H* → HCl(g), at facing atoms of two dimer rows (Ge–Cl and Sn–H)", "I* + H* → HI(g), at facing atoms of two dimer rows (Ge–I and Sn–H)"], "about": "Plane-wave PAW DFT on slabs in the DFT code, with no zero-point terms. A learned potential proposed the structures, r²SCAN+rVV10 converged them, and any other method is a single point on those. This sort of step missed our check against measurements. Against 6 measured barriers to the desorption of H₂ from Si, Ge and diamond, and of HCl and HBr from Ge, with zero-point terms added and the lowest of our mechanisms for each, r²SCAN+rVV10 was off by 0.33 eV on average (15% of their mean size), and too high in 4. On the same structures the error was 0.34 eV (15%) in HSE06-D3(BJ), 0.43 eV (19%) in rev-vdW-DF2, 0.49 eV (21%) in RPBE. Of 8 differences over 0.3 eV between those cases, r²SCAN+rVV10 had the right sign in 8, and was off by 0.63 eV (39%) on average. Most of the references rest on desorption peaks with an assumed prefactor, and are uncertain by about 15%. The largest misses, on diamond, are each for one mechanism. RPBE has no dispersion term, so can put a state that dispersion binds, as it does a large adsorbed molecule, far too high. The methods' agreement is therefore also counted without it."}, {"for": ["CH₃* + H* → CH₄(g), at facing atoms of two dimer rows (Ge–CH₃ and Sn–H)", "F* + H* → HF(g), at facing atoms of two dimer rows (Ge–F and Sn–H)", "H* + H* → H₂(g), at facing atoms of two dimer rows (Ge–H and Sn–H)"], "about": "Plane-wave PAW DFT on slabs in the DFT code, with no zero-point terms. A learned potential proposed the structures, r²SCAN+rVV10 converged them, and any other method is a single point on those. This sort of step missed our check against measurements. Against 6 measured barriers to the desorption of H₂ from Si, Ge and diamond, and of HCl and HBr from Ge, with zero-point terms added and the lowest of our mechanisms for each, r²SCAN+rVV10 was off by 0.33 eV on average (15% of their mean size), and too high in 4. On the same structures the error was 0.34 eV (15%) in HSE06-D3(BJ), 0.43 eV (19%) in rev-vdW-DF2, 0.49 eV (21%) in RPBE. Of 8 differences over 0.3 eV between those cases, r²SCAN+rVV10 had the right sign in 8, and was off by 0.63 eV (39%) on average. Most of the references rest on desorption peaks with an assumed prefactor, and are uncertain by about 15%. The largest misses, on diamond, are each for one mechanism. RPBE has no dispersion term, so can put a state that dispersion binds, as it does a large adsorbed molecule, far too high. The methods' agreement is therefore also counted without it. A value “on a cluster” is a hybrid's on the slab, corrected to the named method on a cluster that is cut from it, and so isn't independent of that hybrid's."}], "members": [{"member": "Br* + H* → HBr(g), at facing atoms of two dimer rows (Ge–Br and Sn–H)", "note": "Its own record lists a doubt.", "r²SCAN+rVV10": 2.24, "HSE06-D3(BJ)": 2.34, "rev-vdW-DF2": 2.05, "RPBE": 1.73}, {"member": "CH₃* + H* → CH₄(g), at facing atoms of two dimer rows (Ge–CH₃ and Sn–H)", "r²SCAN+rVV10": 0.99, "HSE06-D3(BJ)": 1.07, "rev-vdW-DF2": 0.83, "RPBE": 0.52}, {"member": "Cl* + H* → HCl(g), at facing atoms of two dimer rows (Ge–Cl and Sn–H)", "r²SCAN+rVV10": 2.06, "HSE06-D3(BJ)": 2.11, "rev-vdW-DF2": 1.88, "RPBE": 1.58}, {"member": "F* + H* → HF(g), at facing atoms of two dimer rows (Ge–F and Sn–H)", "note": "Its own record lists a doubt.", "r²SCAN+rVV10": 1.74, "HSE06-D3(BJ)": 1.64, "rev-vdW-DF2": 1.54, "RPBE": 1.33}, {"member": "H* + H* → H₂(g), at facing atoms of two dimer rows (Ge–H and Sn–H)", "r²SCAN+rVV10": 1.34, "HSE06-D3(BJ)": 1.42, "rev-vdW-DF2": 1.13, "RPBE": 1.0}, {"member": "I* + H* → HI(g), at facing atoms of two dimer rows (Ge–I and Sn–H)", "note": "Its own record lists a doubt.", "r²SCAN+rVV10": 2.38, "HSE06-D3(BJ)": 2.53, "rev-vdW-DF2": 2.18, "RPBE": 1.8}], "agreement": {"margin": 0.03, "all methods but RPBE": {"on_each_member's_sign": {"agree": 6, "disagree": 0}, "on_each_pair's_order": {"agree": 15, "disagree": 0}}, "all methods": {"on_each_member's_sign": {"agree": 6, "disagree": 0}, "on_each_pair's_order": {"agree": 15, "disagree": 0}}, "HSE06-D3(BJ) against r²SCAN+rVV10": {"on_each_member's_sign": {"agree": 6, "disagree": 0}, "on_each_pair's_order": {"agree": 15, "disagree": 0}, "mean_difference": 0.06, "mean_absolute_difference_as_percent_of_the_mean_size": 5.2, "mean_absolute_difference_in_changes_between_members_as_percent_of_their_mean_size": 14.0}, "rev-vdW-DF2 against r²SCAN+rVV10": {"on_each_member's_sign": {"agree": 6, "disagree": 0}, "on_each_pair's_order": {"agree": 15, "disagree": 0}, "mean_difference": -0.19, "mean_absolute_difference_as_percent_of_the_mean_size": 10.6, "mean_absolute_difference_in_changes_between_members_as_percent_of_their_mean_size": 3.2}, "RPBE against r²SCAN+rVV10": {"on_each_member's_sign": {"agree": 6, "disagree": 0}, "on_each_pair's_order": {"agree": 15, "disagree": 0}, "mean_difference": -0.465, "mean_absolute_difference_as_percent_of_the_mean_size": 26.0, "mean_absolute_difference_in_changes_between_members_as_percent_of_their_mean_size": 15.1}}}]}